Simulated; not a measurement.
{"formula": "CaO", "space_group": "Fm-3m", "property": "sound speeds, the Debye temperature, and rough estimates of the thermal conductivity", "method": {"name": "Christoffel's equation for sound, starting from the crystal as relaxed in PBEsol", "program": "dft", "run_in": "PBEsol", "by_quantity": ["Debye temperature, longitudinal speed of sound, transverse speed of sound: PBEsol, from the elastic constants"], "in_general": "The elastic constants, from strained cells in the ground state's own method, give the speeds and the Debye temperature. Cahill's model gives the conductivity of a glass, and Slack's formula a rough one for the crystal, with no scattering calculated and the anharmonicity guessed from Poisson's ratio. In our test on 51 measured crystals, with r²SCAN's elastic constants, Slack's was typically off by a factor of 2.6, either way. The ground state's own program gives the stresses. Our own scripts fit the elastic constants to them, and apply the published formulas."}, "structure": {"cell": {"a": 4.767}, "sites": [["Ca", "4a", 0, 0, 0], ["O", "4b", 0.5, 0.5, 0.5]], "relaxed_in": "PBEsol", "starting_structure": "a measured one from the Crystallography Open Database"}, "values": {"longitudinal_sound_speed_of_a_polycrystal_in_km/s": 8.04, "shear_sound_speed_of_a_polycrystal_in_km/s": 4.83, "Debye_mean_of_the_sound_speeds_in_km/s": 5.34, "highest_sound_speed_in_any_direction_in_km/s": 8.15, "lowest_sound_speed_in_any_direction_in_km/s": 4.74, "acoustic_impedance_of_a_polycrystal_in_MRayl": 27.6, "Debye_temperature_from_the_elastic_constants_in_K": 667, "least_lattice_thermal_conductivity_at_300_K_by_Cahill's_model_in_W/(m_K)": 1.33, "lattice_thermal_conductivity_at_300_K_by_Slack's_formula_in_W/(m_K)": 73.5}, "notes_on_the_results": {"notes": ["Sound, from the elastic constants by the DFT code's PBEsol: in a polycrystal 8.04 km/s lengthwise and 4.83 in shear, from a bulk modulus of 116 GPa, a shear modulus of 80.1 GPa and a density of 3.44 g/cm³. Its acoustic impedance is 27.6 MRayl.", "The three waves' speeds in km/s are 8.15, 4.74 and 4.74 along a. Over all directions they range from 4.74 to 8.15.", "Debye temperature: 667 K, from a mean speed of 5.34 km/s, which is over the single crystal's directions and weights the slowest waves most.", "Cahill's model gives 1.33 W/(m K) at 300 K for the conductivity that its lattice would have as a glass, which is roughly the least that it could have.", "Slack's formula gives 74 W/(m K) at 300 K, for 2 atoms in the primitive cell and a Grüneisen parameter of 1.36, which is only guessed from Poisson's ratio, 0.22. No scattering of phonons was calculated."]}, "run_times": {"this_calculation": ["PBEsol relaxation in a fixed cell for the elastic constants, 2 runs (2 atoms, 9×9×9 k-mesh, 1 step): 1 to 3 s each on 4 vCPUs (Intel Xeon)."]}}